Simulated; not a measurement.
{"formula": "LaIrO4", "space_group": "P2_1/c", "property": "orbital make-up of the electronic states", "method": {"name": "r²SCAN, with Löwdin's projections of the states", "program": "our DFT code", "known_error": "In our tests on 61 crystals, our DFT code and VASP agreed within 0.05 eV on a centre and 1 point on a share nine times in ten, but another choice of orbitals often changes a share by 10 to 60% of itself, and typically moves a centre by 0.1 eV, or by 0.3 for an early metal's d and 0.7 for a metal's p."}, "notes": ["Our DFT code projects the states on free atoms' orbitals, made orthogonal by Löwdin's method, and our own script averages over energy, so counts and shares are approximate.", "A shell's centre is the mean energy of the middle 80% of its filled states, over all its element's atoms, and its marks are the means around their 10% and 90% points. Its count includes its share of the bonds, so a formally empty shell has one too.", "What a shell has below the lowest energy that is counted, as in the 2s bands of N, O and F, is left out, so its count can be short.", "Energies are from the Fermi level, and states are counted down to −12 eV. A shell may have gaps between its marks, so its centre is a mean and needn't be a level. Weight in a distant band can pull a mark far out, and the centre too.", "Densities of states are of both spins, and are converged to about 5%, except beside narrow peaks and in dips. Those at the Fermi level are averaged over about 0.1 eV, so beside a steep edge they take in its tail.", "The rest of the states lies in shells that aren't named, such as most elements' outer s, or in no orbital, as between the atoms. Most metals' empty p shells aren't projected on, so their neighbours' counts and shares take in part of that weight.", "The d shell of La is wide enough to take in part of the neighbours' states, so its weight in the filled states and at the Fermi level can be too high.", "The f shell of La is empty in the free atom, so its count is mixed in from other states, and its weight in the filled states and at the Fermi level depends much on the projection.", "These states are calculated without spin–orbit coupling, which would split Ir 5d.", "The remaining notes are on the crystal's structure and ground state.", "Without a U, r²SCAN can turn an insulating oxide or halide with moments into a metal.", "The magnetic orders were compared without spin–orbit coupling, which is strong on Ir, and can change which is lowest.", "r²SCAN can give a metal moments that are too large, or that the real one lacks, and can choose the wrong order."], "caution": "The crystal's structure or ground state is in some doubt; see the notes after the results.", "values": {"filled_shells": {"La 5d": {"electrons_per_atom": 1.1, "centre_eV": -3.87, "lower_mark_eV": -6.4, "upper_mark_eV": -1.5}, "La 4f": {"electrons_per_atom": 0.2, "centre_eV": -2.76, "lower_mark_eV": -5.3, "upper_mark_eV": -0.8}, "Ir 5d": {"electrons_per_atom": 6.4, "centre_eV": -4.39, "lower_mark_eV": -7.5, "upper_mark_eV": -0.4}, "O 2p": {"electrons_per_atom": 4.8, "centre_eV": -3.7, "lower_mark_eV": -6.9, "upper_mark_eV": -1.4}}, "states_at_the_fermi_level_per_eV_per_atom": 0.25, "mean_states_per_eV_per_atom_in_ranges_from_the_fermi_level": {"−1.5 to 0 eV": 0.43, "−0.3 to 0 eV": 0.41, "0 to 0.3 eV": 0.24, "0 to 1.5 eV": 0.22}, "shares_at_the_fermi_level_percent": {"Ir 5d": 54, "O 2p": 40, "La 5d": 2, "La 4f": 1, "the rest": 3}, "states_at_the_fermi_level_per_eV_per_atom_of_its_element": {"La 5d": 0.032, "La 4f": 0.016, "Ir 5d": 0.82, "O 2p": 0.15}}, "structure": {"cell": {"a": 7.6, "b": 5.599, "c": 7.652, "beta": 101.92}, "sites": [["La", "4e", 0.1662, 0.226, 0.4069], ["Ir", "4e", 0.335, 0.7299, 0.2046], ["O", "4e", 0.117, 0.5264, 0.1749], ["O", "4e", 0.1762, 0.5054, 0.6347], ["O", "4e", 0.3331, 0.6555, 0.9524], ["O", "4e", 0.4511, 0.0751, 0.7875]], "relaxed_in": "r²SCAN", "starting_structure": "a calculated one from the Alexandria database"}, "ground_state": {"method": "r²SCAN", "program": "our DFT code", "energy_above_hull_meV_per_atom": 37, "magnetic_order": "antiferromagnetic", "kind_of_order_is_decided_in_this_method": false}, "notes_on_the_results": {"notes": ["Within 1.5 eV of the Fermi level the density of states, per eV and atom and averaged over about 0.1 eV, is highest (0.65) at −0.55 eV. It stays above half of that from −1.23 to −0.08 eV. Within 1.5 eV of the Fermi level it is lowest (0.000) at +1.45 eV.", "The remaining notes are on the crystal's structure and ground state.", "The magnetic order is undecided, since the lowest states are too close to rank with confidence.", "Spin–orbit coupling takes the ground state's density of states at the Fermi level from 0.25 to 0.34 per eV per atom.", "By the formula's charges, its Ir has four 5d electrons, and in an octahedron spin–orbit coupling usually leaves such an ion with no moment (J = 0). So the real crystal may well have no moments on Ir, and no order of them. In our tests K₂OsBr₆ and Ba₂YIrO₆ kept their moments even with the coupling, though both are really non-magnetic (Warzanowski et al., doi:10.1103/PhysRevB.108.125120, 2023; and Hammerath et al., arXiv:1707.06027, 2017)."]}, "run_times": {"this_property": ["Our DFT code, r²SCAN single point with density of states (48 atoms, 105 k-points, 540-point k-mesh for the density of states, spin-polarised): 5.7 min on 16 vCPUs (AMD EPYC)."]}}